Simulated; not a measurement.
{"formula": "BaMg(CO3)2", "space_group": "R-3", "property": "point defect", "of": {"defect": "Li on Mg's site"}, "method": {"name": "DD-RSH-CAM supercell at one k-point, with the atoms held where r²SCAN left them after a search in PBEsol, and corrected for its size", "program": "VASP 6.6.1, with our DFT code for the band gap and the permittivities, and pydefect 0.10.1 for the correction", "known_error": "Four deep acceptors' levels were 0.4 to 1.2 eV deeper than measured."}, "notes": ["Charges from +1 to −1 were calculated, in a supercell of 60 atoms whose images lie 9.5 Å apart. There, at one mean-value k-point, away from Γ, VASP relaxed eight defect structures with PBEsol, and then, with r²SCAN, the best at each charge that the defect held. A relaxation stops, often at its first step in the second functional, once it is predicted to gain under 4 meV more in the first or 8 meV in the second, and that gain is counted. One that runs out of steps may have up to 50 meV left. The size correction (after Kumagai and Oba) uses a static permittivity of 9.2 to 12.8 by axis.", "Only the nearest neighbours are listed, so longer bonds may be left out.", "In our tests on nine oxides of Zn, Cd or main-group metals, DD-RSH-CAM's gap was always wider than the measured one, by 0.7 eV on average. So this gap may be too wide, and levels may lie nearer one edge or both than is given.", "The remaining notes are on the crystal's structure and ground state.", "The gap in r²SCAN is typically 20 to 30% too narrow, by our tests."], "caution": "Some of these results are doubtful; see the notes after them.", "values": {"host_band_gap_eV": 9.03, "stable_charges": [0, -1], "further_charges_may_be_stable": true, "transition_levels": [{"charges": "0/-1", "above_valence_band_eV": 2.06, "below_conduction_band_eV": 6.97}]}, "structure": {"cell": {"a": 5.031, "c": 16.669}, "sites": [["Ba", "3a", 0, 0, 0], ["Mg", "3b", 0, 0, 0.5], ["C", "6c", 0, 0, 0.2395], ["O", "18f", 0.0408, 0.4908, 0.9083]], "relaxed_in": "r²SCAN", "starting_structure": "a calculated one from the Alexandria database"}, "ground_state": {"method": "r²SCAN", "program": "our DFT code", "energy_above_hull_meV_per_atom": 2, "magnetic_order": "none"}, "notes_on_the_results": {"notes": ["VASP then ran DD-RSH-CAM on three of the defect's structures and on the perfect cell, with the atoms held. Those are the states that were stable in r²SCAN or might become so, and the hybrid hasn't tested any other charge. The valence-band top is the perfect cell's highest level, moved by r²SCAN's step from its k-point to the true top, and the gap of 9.0 eV is DD-RSH-CAM's by our DFT code. DD-RSH-CAM's share of exact exchange falls from 100% at short range to 37% at long range, which is the inverse of the crystal's electronic permittivity, and is half way between at 0.3 Å.", "As the Fermi level rises through the gap, the defect's charge goes from 0 to −1. (0/−1) lies 2.06 eV above the valence-band top and 6.97 eV below the conduction-band bottom. No positive state was found to be stable in the gap (but no starting structure put a second hole into the first one's distortion).", "Counting from the valence-band top, the study from r²SCAN's energies, in HSE06's gap of 6.3 eV, has (0/−1) at 1.44 eV. That puts (0/−1) 4.82 eV below HSE06's conduction-band bottom. That study's energy at a charge of 0 isn't plain r²SCAN's, whose self-interaction tends to spread a carrier. The trapped hole's energy is taken from its orbital, as calculated in the same structure without that carrier.", "At a charge of −1, it has 6 O at 2.10 to 2.16 Å, where Mg had 6 O at 2.06 Å. At a charge of 0, with one unpaired electron and 71% of the atoms' spin on one O, it has 6 O at 1.98 to 2.22 Å, where Mg had 6 O at 2.06 Å.", "At a charge of 0, DD-RSH-CAM leaves a force of 3.7 eV/Å, net of any in the perfect cell, on an atom, so that state might gain up to some tenths of an eV by relaxing. With self-interaction taken out, the study in r²SCAN traps a hole 1.44 eV from the valence-band top, at a charge of 0. Methods can differ by half an eV or more on such a carrier, even on one structure.", "Another form of this crystal is 1 meV per atom lower, so this one may be unstable to a distortion that this supercell can't hold."]}, "run_times": {"this_property": ["Our DFT code, r²SCAN DFPT permittivity and Born charges with their ground state (10 atoms, 81 k-points, further k-points of its own for the field's response): 7 s on 16 vCPUs (Intel Xeon).", "Our DFT code, RPA@r²SCAN dielectric matrix at one q-point with its ground state (10 atoms, 4 k-points, 1,093 empty bands, 150 eV screening cutoff): 5 s on 16 vCPUs (AMD EPYC).", "Our DFT code, DD-RSH-CAM single point (10 atoms, 50 k-points): 9 s on 16 vCPUs (AMD EPYC).", "Our DFT code, r²SCAN single point, 2 runs (10 atoms): 4 s (81 k-points) and 7 s (320 k-points) on 4 vCPUs (Intel Xeon).", "Our DFT code, HSE06 single point (10 atoms, 50 k-points): 8 s on 16 vCPUs (AMD EPYC).", "Our DFT code, r²SCAN single point with band energies (10 atoms, 196 k-points, bands at 4 k-points): 7 s on 4 vCPUs (Intel Xeon).", "Our DFT code, r²SCAN DFPT Γ-point phonons, permittivity and Born charges with their ground state (10 atoms, 81 k-points, further k-points of its own for the field's response): 10 s on 16 vCPUs (AMD EPYC).", "pydefect, finite-size charge corrections, 13 runs: 2 to 4 s each on 4 vCPUs, summing to 37 s.", "Its runs, timed or not, include those on the perfect crystal, and the semilocal search for the defect's structures."]}}